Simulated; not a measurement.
{"formula": "Mg4PdSn", "space_group": "C2/c", "property": "plasma frequency and Fermi velocity", "method": {"name": "r²SCAN", "program": "The DFT code and BoltzTraP2 26.3.1", "known_error": "In our tests on 28 metals, its plasma frequencies missed the measured ones by 13% in the median and were mostly too high, most of all in the magnets Fe and FeSn, at 1.7 and 2.6 times the measured."}, "notes": ["BoltzTraP2 interpolated the bands from 5414 irreducible k-points. The sums over the Fermi surface are at 300 K, without spin–orbit coupling. The plasma frequency is Drude's, unscreened. All electrons are taken to have one mean free path λ, which isn't calculated. Correlations that make electrons heavier are left out."], "structure": {"cell": {"a": 7.946, "b": 12.567, "c": 5.532, "beta": 108.95}, "sites": [["Mg", "8f", 0.1059, 0.1708, 0.0489], ["Mg", "8f", 0.2137, 0.4239, 0.3637], ["Pd", "4e", 0, 0.0036, 0.25], ["Sn", "4e", 0, 0.6291, 0.25]], "relaxed_in": "r²SCAN", "starting_structure": "a calculated one from the Alexandria database"}, "values": {"plasma_frequency_eV": 3.89, "rms_fermi_velocity_1e5_m_per_s": 6.22, "resistivity_times_mean_free_path_1e-16_ohm_m2": 21.8, "lowest_plasma_frequency_eV": 3.49, "highest_plasma_frequency_eV": 4.33, "resistivity_times_mean_free_path_along_best_axis_1e-16_ohm_m2": 18.5, "resistivity_times_mean_free_path_along_worst_axis_1e-16_ohm_m2": 25.8}, "ground_state": {"method": "r²SCAN", "program": "dft", "energy_above_hull_meV_per_atom": 69, "magnetic_order": "none"}, "notes_on_the_results": {"notes": ["The plasma frequency is 4.33 eV at 14° from the normal to the bc plane, 3.79 along b and 3.49 at 14° from c, with a root mean square of 3.89. On their own k-mesh, these sums have 0.33 states per eV and atom at the Fermi level.", "The resistivity times λ is 18.5 × 10⁻¹⁶ Ω m² at 18° from the normal to the bc plane, 22.3 along b and 25.8 at 18° from c, with a harmonic mean of 21.8."]}, "run_times": {"this_property": ["r²SCAN single point with band energies, 13 runs (12 atoms, 200 k-points): from 15 s (bands at 250 k-points) to 41 s (bands at 1,353 k-points) on 16 vCPUs (AMD EPYC), summing to 5.7 min.", "BoltzTraP2, band interpolation and Boltzmann transport, 4 runs (12 atoms, 4 bands): from 6 s (89 irreducible k-points) to 16 s (1,845 irreducible k-points) on 4 vCPUs (AMD EPYC), summing to 35 s.", "BoltzTraP2, band interpolation and Boltzmann transport (12 atoms, 4 bands, 5,414 irreducible k-points): 61 s on 32 vCPUs (AMD EPYC).", "Together these used 2.1 vCPU-hours."]}}